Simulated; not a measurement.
{"formula": "La6FeSn2S14", "space_group": "P3", "property": "band gap", "method": {"name": "HSE06, without phonons or spin–orbit coupling, but for the values that name the coupling", "program": "dft", "known_error": "In our tests on 44 magnetic insulators of 3d metals, HSE06 missed the measured gap, mostly an edge of absorption, by 0.7 eV on average, and was usually too wide."}, "notes": ["The least direct gap is taken within one spin.", "HSE06 can open a false gap in a magnetic chalcogenide, pnictide or intermetallic compound of V, Cr, Fe, Co or Ni that is really a metal, or make a real gap far too wide: in one of our tests three times the measured one.", "Excitations within a partly filled d shell can absorb light far below this gap.", "That is with the moments along c, and is only an estimate, since a magnet's band edges may be other states in the two methods.", "The remaining notes are on the crystal's structure and ground state.", "r²SCAN can choose the wrong magnetic order, or give one to a crystal that really has none."], "caution": "The crystal's structure or ground state is in some doubt; see the notes after the results.", "values": {"band_gap_eV": 2.63, "gap_type": "indirect", "valence_top_at": "M", "conduction_bottom_at": "L", "least_direct_gap_eV": 2.83, "least_direct_gap_at": "M", "band_gap_with_spin_orbit_eV": 2.63}, "structure": {"cell": {"a": 10.328, "c": 6.065}, "sites": [["La", "3d", 0.1347, 0.3548, 0], ["La", "3d", 0.3567, 0.2232, 0.5001], ["Fe", "1a", 0, 0, 0.2815], ["Sn", "1b", "1/3", "2/3", 0.4216], ["Sn", "1c", "2/3", "1/3", 0.927], ["S", "1b", "1/3", "2/3", 0.8097], ["S", "1c", "2/3", "1/3", 0.3145], ["S", "3d", 0.0914, 0.2419, 0.5124], ["S", "3d", 0.0912, 0.5741, 0.2573], ["S", "3d", 0.2408, 0.1472, 0.0477], ["S", "3d", 0.5145, 0.0913, 0.7628]], "relaxed_in": "r²SCAN", "starting_structure": "a guess, made by putting other elements into a known structure and scaling its cell"}, "ground_state": {"method": "r²SCAN", "program": "dft", "energy_above_hull_meV_per_atom": 1, "band_gap_eV": 0.85, "band_gap_with_spin_orbit_eV": 0.85, "magnetic_order": "ferromagnetic", "kind_of_order_is_decided_in_this_method": false}, "notes_on_the_results": {"notes": ["Both edges belong to the minority spin.", "Spin–orbit coupling doesn't change the gap in r²SCAN on this structure, and so is taken not to change HSE06's.", "The remaining notes are on the crystal's structure and ground state.", "The magnetic order is undecided, since the lowest states are too close to rank with confidence.", "A distortion to a lower symmetry strains the crystal by up to 0.5% and shifts atoms by up to 0.05 Å, which is averaged out in the structure that is given."]}, "run_times": {"this_property": ["HSE06 single point with band energies (23 atoms, 12 k-points, bands at 4 k-points, spin-polarised): 92 s on 32 vCPUs (AMD EPYC)."]}}